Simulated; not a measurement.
{"fragment": "H2", "formula": "H2", "covered_by": "F*, 12 in the cell, or 10.7 a nm²", "face": "Mo(110)", "about": "Part of a network of reactions for the thermal atomic layer deposition of Mo on itself. The slab was cut from the crystal at rev-vdW-DF2's lattice (a = 3.149 Å), and is 6.7 Å thick, with its lowest 50% of atoms held. In rev-vdW-DF2's tests of this slab with Cl, CO and an adatom, a finer k-mesh than the energies' moved an energy of adsorption by up to 0.03 eV (1.5%), a wider cell (where the site was the same) by 0.02 eV (0.8%), and more held layers by 0.02 eV (0.9%), where the percentages are of those energies' mean size. ", "method": "Plane-wave PAW DFT in our DFT code. rev-vdW-DF2 made the structures and vibrations, from starts that learned potentials proposed, and r²SCAN+rVV10, optB88-vdW and RPBE are single points on those structures. optB88-vdW is close kin to rev-vdW-DF2, so their agreement shows little. RPBE has no dispersion, so it binds large fragments too weakly, to the slab and to each other. A star marks what is adsorbed. Energies are electronic, with no zero-point energy unless they say so. PET-MAD ran with D3 dispersion. The slab is Mo64, with its lowest 32 atoms held, in a cell of 1.12 nm² by 22.5 Å, with a dipole correction. Its k-mesh is 2×2 shifted for structures and 3×3 for energies, which are extrapolated from a Gaussian smearing of 0.2 eV. Each energy had a search for lower electronic states. rev-vdW-DF2's also tested for a magnet, and the other methods have spin only where it found one. In a bond or a structure the slab's atoms are marked (s) and the layer's (l), and z is from the slab's highest atom under the layer alone. Atoms count as bonded within 1.22 times the sum of their covalent radii plus 0.1 Å, and hollows of different stacking aren't told apart. Wavenumbers are with the slab held still, so by the reduced mass the stretch of a bond to one of its atoms is too low, by up to about half where that atom is much the lighter. The layer is held still too, so the stretch of a heavy atom's bond to one of its light atoms can be several times too low. The layer's copies are spectators, and whatever the equation names is added to them. Every structure has that same count, which stay whole on the slab but are arranged anew, and its energy is taken against the layer alone, as its own search arranged it, which needn't be the lowest way. What is added can squeeze the spectators into the rest of a small cell, which can cost more than on a wide face at this coverage. Only a metal atom that is added, bare or in a complex, may bond to spectators, and not if one of its ligands is their like. Any other bond to one counts as another species, and so as another step. Whether such a layer would form, or last at a process's temperature, isn't tested here.", "the_layer_alone_in_rev-vdW-DF2": {"copies_by_their_bonds": {"F to 3 Mo": 8, "F to 2 Mo": 4}}, "known_errors": ["Against 9 binding energies of H, O and small molecules on Ru, Rh and Ir, derived from measurements, the mean absolute error was 0.33 eV (29% of the mean size) in rev-vdW-DF2, 0.49 (43%) in r²SCAN+rVV10, 0.33 (29%) in optB88-vdW and 0.29 (25%) in RPBE. In rev-vdW-DF2, all of them were too strong. RPBE's error is mostly that of NH₃ and two alkanes, which it binds too weakly or not at all. In rev-vdW-DF2, 7 differences between them of over 0.2 eV (0.61 on average) were 25% off, and 100% had the right sign. So rev-vdW-DF2 missed our pass mark (0.2 eV and 25%, with differences under 50% off and 85% right in sign). Trends between faces are barely tested. No measured case had a halogen, a precursor or a large ligand, or was on Mo or a compound.", "That check is of clean faces. Among spectators only two values were checked, water's binding among O on Ru and CO's barrier to burning among O on Rh (with 0.44 of a layer, against the measured 0.5), and the mean absolute error was 0.18 eV (20% of the mean size) in rev-vdW-DF2, 0.33 (37%) in r²SCAN+rVV10, 0.18 (21%) in optB88-vdW and 0.27 (30%) in RPBE. These are too few for a pass.", "A lower arrangement may exist. A fragment that is no step's reactant has seldom had such a start.", "Of 161 random states and tops on covered faces, a search twice as long from another seed found one lower by over 0.1 eV for 29 (18%), by 1.12 eV at most, and only a higher one for 25. It found one for 1 of the 2 that had none.", "In 14 random cases with no spin in the narrower cells, VASP's r²SCAN+rVV10 gave the saddles' heights over their two ends within 0.008 eV of this program's on average (1.0% of their mean size), and 0.04 eV at worst."], "search": "The learned potential PET-MAD relaxed 56 starts, and then 32 changes to the lowest. The starts brought the free molecule down onto the layer or into a hole in it, or took its poses from the clean face, so a lower form may lie behind a barrier. Some were set aside, as it broke up (3 starts). Another learned potential relaxed the lowest again. DFT relaxed 5 of the proposed structures.", "reaction": "H2(g) → H2*", "its_energy_eV": {"covered": {"rev-vdW-DF2": -0.3, "r²SCAN+rVV10": -0.33, "optB88-vdW": -0.23, "RPBE": -0.13, "range": "0.20 eV, 81% of their mean size (0.10 eV without RPBE)", "signs": "agree"}, "clean": {"rev-vdW-DF2": -0.4, "r²SCAN+rVV10": -0.49, "optB88-vdW": -0.35, "RPBE": -0.21}}, "rise_from_the_clean_face_eV": {"rev-vdW-DF2": 0.1, "r²SCAN+rVV10": 0.17, "optB88-vdW": 0.12, "RPBE": 0.07, "range": "0.10 eV, 87% of their mean size (0.07 eV without RPBE)", "signs": "agree"}, "in_rev-vdW-DF2": {"bonded": "H to 1 Mo (×2)", "bonded_on_the_clean_face": "H to 1 Mo (×2)", "bonds_to_the_slab_Å": {"H1–Mo(s)": [1.95], "H2–Mo(s)": [1.95]}, "own_bonds_Å": {"H1–H2": 0.84}, "bader_charge_e": -0.05, "bader_charges_e": {"H1": -0.03, "H2": -0.03}, "work_function_eV": {"the_layer_alone": 5.59, "with_it": 5.64}, "wavenumbers_cm-1": "305 417 502 787 1366 2972", "to_the_nearest_spectators_Å": ["H2–F(l) 2.58", "H1–F(l) 2.64", "H1–F(l) 2.67"], "structure_Å": "H1 0.00 0.00 1.70; H2 0.83 -0.05 1.77; Mo(s) 0.58 -0.03 -0.16; F(l) 0.81 2.52 1.62; F(l) -1.97 1.73 1.36; F(l) -0.03 -2.67 1.59"}, "doubts": ["Some of these results are doubtful; see the notes after them."], "notes_on_the_results": {"doubts": ["In rev-vdW-DF2 1 of 5 starts of H2* didn't stay as they were. The lowest of those became 2 H*, 0.74 eV below the given state, which may be short-lived.", "On PET-MAD 17 of 40 starts of H2* on the clean face broke up, so it may split as it lands. Its state is only the lowest that stayed whole."]}, "run_times": ["a search for a fragment's layers with the learned potential PET-MAD (90 atoms): 5,253 s on 16 vCPUs (AMD EPYC).", "anneals by molecular dynamics, and relaxations with a learned potential, and not DFT (76 atoms): 202 s on one shared H100.", "relaxations with a learned potential, and not DFT, 2 runs (76 to 78 atoms): 2 s each on one shared H100.", "rev-vdW-DF2 relaxation of a slab in our DFT code, 10 runs (76 to 78 atoms): 44 to 360 s each on 16 vCPUs (AMD EPYC, Intel Xeon).", "rev-vdW-DF2 single point on a slab in our DFT code, with a search for lower electronic states, 4 runs (76 to 78 atoms): 23 to 467 s each on 16 vCPUs (AMD EPYC, Intel Xeon).", "a search for a fragment's poses with the learned potential PET-MAD (66 atoms): 113 s on 16 vCPUs (AMD EPYC).", "a search for a fragment's poses among spectators with the learned potential PET-MAD (78 atoms): 300 s on 16 vCPUs (AMD EPYC).", "r²SCAN+rVV10 single point on a slab in our DFT code, with a search for lower electronic states, 3 runs (76 to 78 atoms): 166 to 278 s each on 16 vCPUs (Intel Xeon).", "optB88-vdW single point on a slab in our DFT code, with a search for lower electronic states, 3 runs (76 to 78 atoms): 45 to 70 s each on 16 vCPUs (AMD EPYC, Intel Xeon).", "RPBE single point on a slab in our DFT code, with a search for lower electronic states, 3 runs (76 to 78 atoms): 31 to 56 s each on 16 vCPUs (AMD EPYC, Intel Xeon).", "rev-vdW-DF2 force constants of an adsorbate by finite differences in our DFT code (78 atoms): 337 s on 16 vCPUs (Intel Xeon).", "rev-vdW-DF2 relaxation with a molecule's height held in our DFT code, with the learned potential PET-MAD choosing the steps, 2 runs (78 atoms): 187 to 202 s each on 16 vCPUs (AMD EPYC)."]}